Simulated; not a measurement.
{"material": "amorphous SiO₂/largely crystalline HfO₂ with an oxide layer of Rb, at 10.9×10¹⁴ cations/cm²", "family": "thinner and thicker dipole layers between amorphous silica and largely crystalline hafnia", "design": {"dopant": "Rb", "codopant": null, "share": 50, "cations": 12}, "added_cations_1e14_per_cm2": {"Rb": 10.88}, "method": "Learned potentials made this structure. NEP89 quenched the two films, and PET-MAD relaxed them, and then, with every mass set to 25 u, melted the middle of the stack at 5000 K, held it at 3200 K for 4.5 ps, cooled it to 1400 K in 9 ps and then to 100 K, and relaxed it. r²SCAN at 500 eV (PAW, Γ point, dipole correction) then relaxed it for up to 12 steps, towards 0.12 eV/Å. Atoms tagged 0 stayed where the potentials put them, and those tagged 2 moved as one body. The undoped stacks' and crystalline oxides' values were calculated beforehand in the DFT code, with the same PAW files. A threshold shift is the vacuum step of a blank, which is the same stack with a layer of HfO₂, less this stack's. The blank's layer has as many cations as this one. What HSE06 adds to the blank is taken from a blank with eight. No cell was tested for whether bonds still join the silica to the hafnia.", "check_against_measurements": "At this dose the method failed its check. With La, Al and Y, mean shifts from the blank were 0.37 V off, where predicting no shift gives 0.29, though the three came out in the measured order. From the stack with no layer, which wasn't the check's zero, they were 0.20 V off. The measured values were interpolated or scaled from other doses, and the other elements and quantities are unchecked at this one. No measured shift was compared for Rb.", "limits": "There is no silicon channel, gate metal or fixed charge, and the layer was put at the interface by hand. The potentials have no explicit long-range electrostatics. PET-MAD's energies favour large dipoles more than r²SCAN's do, so it probably exaggerates differences between layers. The slab's free faces can set its gap. The melt's height is fixed by an assumed volume for each oxide, which the added thickness mostly repeats.", "note": "This is one small glass. Its step scatters from glass to glass by 0.6 to 1.2 V, depending on the layer, so only the mean of many is a prediction. A state's shares are as the DFT code divides it among the atoms, and another division would give other shares.", "zero_of_the_shifts": "The blank only adds HfO₂ to HfO₂, which should shift nothing, yet its vacuum step lies 0.41 ± 0.05 V from that of the stack with no layer, for an unknown cause. So the zero of these shifts is unsure by about that much, and those from the blank were mostly more negative than the measured ones.", "threshold_shift_of_all_cells_V": {"mean": -2.973, "standard_error": 0.124, "cells": 98, "mean_from_the_stack_with_no_layer": -2.576}, "r2SCAN": {"vacuum_step_hafnia_less_silica_eV": -0.075, "slab_gap_eV": 3.719, "highest_filled_state_shares": {"O": 0.96, "Si": 0.0, "Hf": 0.04, "Rb": 0.01}, "lowest_empty_state_shares": {"O": 0.48, "Si": 0.06, "Hf": 0.14, "Rb": 0.32}, "threshold_shift_V": -1.068, "largest_force_left_eV_per_angstrom": 0.107, "dopants": {"Rb": {"effective_coordination_number": 5.68, "oxygen_bond_angstrom": 2.926, "share_of_its_oxygens_on_Si": 0.51, "share_of_its_oxygens_on_Hf": 0.49}}, "Si_O_Si_bridges": 46, "oxygens_on_one_Si": 5, "O_O_bonds": 0}, "structure_from_the_learned_potentials": {"cell_angstrom": [10.5, 10.5, 31.0], "elements": "O O O O O O Si O Si Si Si O O O O O Si Si Si O O O O O O Si Si Si O O O Si O O O O Si O O O O Si O O O O Si Si O O Si Si O O Si O O O O O Si Si Si Si O O O Si O O O Si O O Hf O O Hf O Hf O O O Hf O Hf O O O O Hf O Hf Hf Hf Hf O O O O O O Hf O O O Hf O Hf O O O O Hf O O Hf Hf O O O Hf O O Hf O Hf O O O Hf Hf O O O Hf Hf O O O O Hf O O O Rb Rb Rb Rb O Rb O Rb O O Rb Rb O Rb Rb Rb Rb", "tags": "101110011011010001010010011000100001011110010000100011110011111001010101211122122221221112212111211211222111121122221212211221122111221221112221111111111111111111", "positions_angstrom": [[8.845, 2.289, 12.621], [5.072, 6.774, 6.561], [5.862, 5.927, 10.001], [8.111, 9.365, 12.35], [2.237, 8.368, 11.473], [7.881, 7.636, 6.224], [1.552, 8.604, 6.567], [6.068, 8.542, 10.803], [4.333, 5.345, 9.83], [4.148, 9.952, 6.399], [9.703, 2.978, 13.958], [1.22, 6.846, 9.543], [2.979, 3.093, 6.469], [3.806, 2.241, 12.419], [3.766, 5.393, 8.291], [9.77, 1.144, 8.656], [4.413, 2.364, 6.7], [7.615, 9.166, 10.846], [8.202, 1.289, 9.06], [4.357, 3.883, 10.502], [1.189, 4.68, 8.05], [5.832, 3.13, 6.392], [2.039, 0.341, 12.231], [2.469, 7.542, 7.431], [9.342, 5.638, 5.503], [1.917, 6.854, 10.97], [3.668, 0.646, 12.028], [9.357, 4.074, 5.95], [6.7, 7.83, 8.416], [0.802, 9.751, 7.43], [9.197, 6.846, 12.681], [0.252, 5.694, 8.911], [4.373, 0.968, 5.852], [9.897, 6.681, 7.911], [2.63, 5.498, 5.968], [6.324, 2.859, 12.031], [3.447, 0.871, 8.853], [8.663, 3.284, 15.14], [0.6, 10.009, 10.143], [8.038, 2.531, 10.077], [1.0, 6.067, 12.018], [7.42, 2.819, 6.672], [1.883, 1.278, 8.67], [8.215, 4.711, 11.768], [0.444, 3.66, 5.862], [4.423, 2.023, 8.288], [1.805, 4.212, 6.594], [0.62, 0.262, 8.669], [0.121, 9.137, 12.714], [3.784, 10.035, 7.992], [9.432, 7.019, 6.371], [6.34, 7.835, 6.838], [4.525, 10.245, 12.982], [10.056, 5.055, 10.235], [6.68, 7.292, 9.89], [3.423, 6.269, 10.796], [8.34, 2.939, 5.264], [7.462, 1.465, 7.605], [8.221, 7.699, 10.321], [3.817, 0.584, 10.392], [4.804, 3.508, 12.073], [9.215, 8.402, 13.186], [9.798, 5.447, 11.959], [3.541, 6.37, 7.016], [8.438, 3.956, 7.348], [7.762, 10.432, 9.858], [2.795, 9.296, 5.694], [7.875, 3.139, 11.601], [5.598, 9.187, 6.274], [0.452, 2.114, 14.434], [0.24, 7.899, 5.827], [1.194, 9.61, 11.61], [7.802, 3.099, 23.718], [9.224, 1.432, 21.983], [3.189, 6.558, 21.242], [10.281, 6.178, 19.203], [7.801, 10.1, 23.719], [3.963, 1.345, 24.215], [3.703, 4.771, 22.039], [1.298, 6.594, 25.31], [7.845, 1.347, 25.675], [10.33, 6.596, 23.916], [10.329, 3.096, 23.918], [4.9, 3.188, 21.503], [2.592, 4.845, 25.686], [1.298, 3.094, 25.311], [3.984, 7.587, 17.114], [7.862, 6.558, 20.109], [6.498, 1.858, 21.47], [7.845, 4.847, 25.674], [6.552, 3.094, 25.305], [3.045, 4.71, 16.675], [9.215, 4.846, 24.203], [8.127, 3.115, 21.562], [4.056, 5.754, 17.86], [2.98, 10.057, 21.327], [0.152, 1.345, 25.731], [9.398, 4.725, 21.995], [1.15, 0.234, 21.169], [5.406, 1.344, 25.736], [2.679, 9.001, 19.532], [6.237, 8.424, 22.131], [1.298, 10.094, 25.311], [0.151, 4.846, 25.732], [2.552, 6.598, 23.729], [2.66, 6.149, 19.29], [9.783, 6.5, 21.102], [4.892, 3.699, 19.62], [9.765, 9.997, 21.12], [10.328, 10.094, 23.92], [4.942, 10.018, 20.362], [5.112, 6.658, 20.057], [5.076, 10.095, 23.923], [6.552, 6.594, 25.304], [2.593, 1.348, 25.688], [5.405, 8.344, 25.736], [4.374, 9.174, 18.283], [9.215, 1.345, 24.203], [7.719, 9.985, 20.611], [2.55, 3.099, 23.728], [7.803, 6.599, 23.718], [6.581, 4.983, 19.584], [6.34, 8.8, 18.398], [2.593, 8.347, 25.685], [3.964, 8.344, 24.214], [1.231, 6.915, 21.254], [1.137, 7.67, 18.843], [5.405, 4.845, 25.736], [7.844, 8.346, 25.673], [6.083, 5.331, 17.699], [6.255, 10.37, 21.96], [6.612, 8.082, 20.252], [0.151, 8.344, 25.733], [5.076, 3.095, 23.923], [8.053, 3.574, 19.603], [6.552, 10.094, 25.305], [9.216, 8.345, 24.203], [9.39, 8.294, 22.066], [3.967, 1.307, 22.05], [3.579, 8.337, 22.11], [5.077, 6.594, 23.922], [3.963, 4.844, 24.215], [2.55, 10.101, 23.729], [6.486, 4.41, 21.635], [10.184, 8.998, 19.475], [2.798, 9.341, 15.123], [3.181, 2.479, 15.244], [6.901, 0.715, 14.092], [1.506, 5.975, 14.841], [8.892, 8.575, 14.711], [8.473, 7.457, 17.197], [4.18, 0.133, 17.112], [6.463, 1.368, 18.476], [10.256, 4.372, 13.172], [4.66, 4.659, 13.128], [4.803, 7.489, 12.916], [6.871, 5.166, 14.711], [0.95, 7.92, 16.98], [1.238, 3.041, 21.417], [1.211, 2.857, 11.157], [10.251, 10.412, 16.181], [10.254, 4.029, 17.511]]}, "structure_after_r2SCAN": {"cell_angstrom": [10.5, 10.5, 31.0], "elements": "O O O O O O Si O Si Si Si O O O O O Si Si Si O O O O O O Si Si Si O O O Si O O O O Si O O O O Si O O O O Si Si O O Si Si O O Si O O O O O Si Si Si Si O O O Si O O O Si O O Hf O O Hf O Hf O O O Hf O Hf O O O O Hf O Hf Hf Hf Hf O O O O O O Hf O O O Hf O Hf O O O O Hf O O Hf Hf O O O Hf O O Hf O Hf O O O Hf Hf O O O Hf Hf O O O O Hf O O O Rb Rb Rb Rb O Rb O Rb O O Rb Rb O Rb Rb Rb Rb", "tags": "101110011011010001010010011000100001011110010000100011110011111001010101211122122221221112212111211211222111121122221212211221122111221221112221111111111111111111", "positions_angstrom": [[8.885, 2.351, 12.596], [5.072, 6.774, 6.561], [5.862, 5.919, 9.978], [8.086, 9.474, 12.281], [2.244, 8.364, 11.446], [7.881, 7.636, 6.224], [1.552, 8.604, 6.567], [6.0, 8.548, 10.803], [4.337, 5.335, 9.833], [4.148, 9.952, 6.399], [9.708, 3.04, 13.942], [1.231, 6.844, 9.522], [2.979, 3.093, 6.469], [3.831, 2.249, 12.401], [3.766, 5.393, 8.291], [9.77, 1.144, 8.656], [4.413, 2.364, 6.7], [7.534, 9.2, 10.818], [8.202, 1.289, 9.06], [4.381, 3.858, 10.464], [1.189, 4.68, 8.05], [5.832, 3.13, 6.392], [2.053, 0.368, 12.133], [2.469, 7.542, 7.431], [9.342, 5.638, 5.503], [1.92, 6.848, 10.954], [3.694, 0.66, 11.986], [9.357, 4.074, 5.95], [6.7, 7.83, 8.416], [0.802, 9.751, 7.43], [9.167, 6.928, 12.618], [0.252, 5.694, 8.911], [4.373, 0.968, 5.852], [9.897, 6.681, 7.911], [2.63, 5.498, 5.968], [6.355, 2.803, 11.966], [3.447, 0.871, 8.853], [8.676, 3.224, 15.161], [0.601, 9.966, 10.095], [8.072, 2.548, 10.051], [0.973, 6.08, 11.988], [7.42, 2.819, 6.672], [1.883, 1.278, 8.67], [8.194, 4.739, 11.725], [0.444, 3.66, 5.862], [4.423, 2.023, 8.288], [1.805, 4.212, 6.594], [0.62, 0.262, 8.669], [0.113, 9.178, 12.633], [3.784, 10.035, 7.992], [9.432, 7.019, 6.371], [6.34, 7.835, 6.838], [4.532, 10.231, 12.912], [10.043, 5.067, 10.225], [6.635, 7.31, 9.901], [3.413, 6.233, 10.805], [8.34, 2.939, 5.264], [7.462, 1.465, 7.605], [8.17, 7.735, 10.322], [3.872, 0.586, 10.364], [4.861, 3.485, 12.025], [9.18, 8.504, 13.086], [9.763, 5.503, 11.943], [3.541, 6.37, 7.016], [8.438, 3.956, 7.348], [7.69, 10.443, 9.807], [2.795, 9.296, 5.694], [7.896, 3.154, 11.571], [5.598, 9.187, 6.274], [0.525, 2.226, 14.308], [0.24, 7.899, 5.827], [1.214, 9.614, 11.556], [7.843, 4.088, 23.235], [9.283, 2.429, 21.49], [3.241, 7.545, 20.789], [10.365, 7.051, 18.82], [7.843, 11.089, 23.236], [4.004, 2.334, 23.732], [3.748, 5.755, 21.561], [1.339, 7.583, 24.827], [7.887, 2.336, 25.192], [10.371, 7.585, 23.433], [10.37, 4.085, 23.435], [4.931, 4.152, 21.039], [2.634, 5.834, 25.203], [1.34, 4.083, 24.828], [4.077, 8.603, 16.659], [7.912, 7.527, 19.717], [6.54, 2.841, 20.984], [7.886, 5.836, 25.19], [6.594, 4.083, 24.822], [3.165, 5.773, 16.119], [9.257, 5.834, 23.72], [8.159, 4.093, 21.097], [4.123, 6.771, 17.384], [3.038, 11.038, 20.819], [0.193, 2.334, 25.248], [9.454, 5.684, 21.532], [1.21, 1.231, 20.636], [5.447, 2.333, 25.253], [2.754, 9.98, 19.035], [6.311, 9.422, 21.653], [1.34, 11.083, 24.828], [0.192, 5.835, 25.249], [2.593, 7.587, 23.246], [2.727, 7.1, 18.838], [9.83, 7.466, 20.686], [4.915, 4.675, 19.162], [9.815, 10.979, 20.667], [10.369, 11.083, 23.436], [5.016, 10.996, 19.872], [5.182, 7.658, 19.584], [5.118, 11.084, 23.44], [6.593, 7.583, 24.821], [2.634, 2.337, 25.204], [5.446, 9.333, 25.253], [4.498, 10.19, 17.816], [9.257, 2.334, 23.72], [7.788, 10.991, 20.138], [2.592, 4.088, 23.245], [7.844, 7.588, 23.235], [6.585, 5.97, 19.168], [6.469, 9.788, 17.9], [2.634, 9.336, 25.202], [4.006, 9.333, 23.73], [1.289, 7.946, 20.792], [1.194, 8.604, 18.458], [5.446, 5.834, 25.253], [7.886, 9.335, 25.19], [6.139, 6.273, 17.25], [6.319, 11.358, 21.493], [6.689, 9.08, 19.782], [0.192, 9.332, 25.25], [5.118, 4.084, 23.44], [8.09, 4.576, 19.14], [6.594, 11.082, 24.822], [9.257, 9.334, 23.72], [9.448, 9.284, 21.604], [4.003, 2.289, 21.552], [3.643, 9.334, 21.625], [5.118, 7.583, 23.438], [4.004, 5.833, 23.732], [2.592, 11.09, 23.246], [6.514, 5.382, 21.182], [10.228, 9.952, 19.033], [2.414, 10.428, 14.97], [3.166, 3.316, 15.096], [6.676, 0.697, 14.251], [1.097, 6.866, 14.728], [8.87, 8.698, 14.601], [8.47, 7.982, 16.982], [4.363, 1.158, 16.653], [6.606, 2.404, 17.953], [10.159, 4.504, 13.236], [4.784, 4.663, 13.053], [4.596, 7.527, 13.204], [7.064, 5.343, 14.513], [0.937, 8.805, 16.61], [1.286, 4.033, 20.955], [1.249, 2.934, 11.299], [9.769, 10.974, 16.217], [10.284, 4.687, 17.359]]}, "run_times": ["melt and quench of 2 cells with the learned potential PET-MAD, 64 runs (162 atoms): 3,650 to 7,437 s each on 4 vCPUs (AMD EPYC).", "r²SCAN relaxation, 106 runs (162 atoms): 187 to 972 s each on 16 vCPUs (AMD EPYC, Intel Xeon).", "HSE06 single point, 4 runs (162 atoms): 448 to 1,031 s each on 16 vCPUs (AMD EPYC, Intel Xeon).", "r²SCAN relaxation (162 atoms): 435 s on 16 vCPUs (AMD EPYC)."]}